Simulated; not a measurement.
{"property": "adsorption energy", "adsorbate": "O2", "adsorbate_name": "oxygen", "adsorbate_formula": "O2", "surface": "graphite(0001)", "series": ["Adsorption of oxidants on graphite(0001), changing the oxidant", "Adsorption of O2 on layered materials, changing the material"], "definition": "The energy of the slab with one adsorbate, less those of the relaxed clean slab and the free adsorbate, so that a negative one means binding. It has no zero-point, thermal or spin–orbit term.", "method": "Plane-wave PAW DFT, with a dipole correction and Gaussian smearing of 0.2 eV, extrapolated to none. r²SCAN+rVV10 relaxed the slabs at a cutoff of 570 eV with a shifted 3×3 mesh. rev-vdW-DF2 and RPBE-D3 are self-consistent single points on those structures, at 510 eV. D3 is the dftd3 library's, with zero damping for RPBE. The free adsorbate is in a box, at Γ with 0.01 eV of smearing. The DFT code's cutoffs are the middle of a smooth edge, and its single points have its search for lower electronic states. Its runs with the adsorbate are spin-polarised, with a free moment.", "slab": "The slab was cut from the bulk crystal, with 3 sheets. The lowest 2 are held. Its cell has 150 C, and one adsorbate on one side, which is 0.77 per nm².", "search": "The learned potential PET-MAD with D3 and another learned potential proposed poses from 208 starts and 24 further moves. DFT took a few steps in 11 trials, and went on to relax 4. The search was for the whole molecule, and didn't look for its reactions, whose products may lie much lower. Starts were put in contact, so a barrier may lie between the gas and a structure here.", "known_errors": "Against 9 measured energies of hydrocarbons, N₂ and CO on graphite or graphene, r²SCAN+rVV10 passed our check. It missed them by 0.01 eV on average (3% of their mean), and changes between like cases by 0.02 eV (7%). The other methods' errors in the energies were 6% in rev-vdW-DF2 and 6% in RPBE-D3. None of those adsorbates was a radical or a reactive fragment, so this case counts as unchecked. In 76 adsorptions of molecules on silicon and, less often, its oxide and nitride, mostly weak ones, the mean differences from our values corrected to CCSD(T) were 8% (0.05 eV) for r²SCAN+rVV10, 10% for rev-vdW-DF2, 12% for ωB97M-V, 15% for RPBE-D3 and 17% for HSE06-D3. In 70 random cases, two searches that were at least as thorough as this one differed by over 0.05 eV in five (by up to 1.2 eV, or about 50%), and in a sixth only one of them found a minimum with the molecule whole. So a lower structure is missed in a few per cent or more. In 25 cases, 1.3 to 2 times the area moved the energy by 0.02 eV on average (1%), and 0.19 at most. In 27 cases on nine crystalline faces, a slab half as thick again moved it by 0.01 eV on average (1%) and 0.08 at most, but on rutile TiO₂(110) the thickness moved it by up to 0.3 eV (12%).", "adsorption_energy_eV": {"r²SCAN+rVV10": -0.13, "rev-vdW-DF2": -0.12, "RPBE-D3": -0.1}, "agreement": "The 3 functionals agree on the sign. They span 0.03 eV, or 23% of r²SCAN+rVV10's value.", "in_r²SCAN+rVV10": {"geometry": {"about": "A bond here is a distance within 0.4 Å of the sum of two covalent radii, or 0.3 Å with H.", "binding": "No atom of it is within bonding distance of the surface, and it has no ordinary hydrogen bond.", "pair_that_comes_nearest_to_a_bond_ang": {"adsorbate O to surface C": 3.18}, "height_of_its_lowest_O_over_the_outermost_C_ang": 3.07, "its_most_changed_bonds_free_and_adsorbed_ang": {"O–O": [[1.205, 1.208]]}, "largest_move_in_the_slab_but_for_H_ang": {"C": 0.03}, "shortest_distance_to_its_periodic_images_ang": 11.09}, "parts_of_the_energy_eV": {"straining_the_slab": 0.0, "straining_the_adsorbate": 0.0, "joining_the_two_in_those_shapes": -0.13}, "rVV10's_term_within_the_whole_eV": -0.09, "bader_charges_e": {"net_on_the_adsorbate's_atoms": -0.02}, "dipole_of_the_free_adsorbate_debye": 0.0, "work_function_clean_and_covered_eV": [4.29, 4.36], "moments_muB": {"free_adsorbate": 2.0, "clean_slab": 0.0, "slab_with_the_adsorbate": 1.99, "of_which_on_the_adsorbate_by_hirshfeld": 1.98}, "vibrations": {"about": "Harmonic and unscaled. The slab is fixed. Modes against the surface are rough, and those under 100 cm⁻¹ aren't listed.", "free_per_cm": [1627], "adsorbed_per_cm": [1572], "change_of_zero_point_energy_on_adsorption_eV": 0.01}, "structure": {"about": "In Å, from the slab's nearest atom, with z along the outward normal.", "cell_ang": [[12.274, 0.0, 0.0], [-6.137, 10.629, 0.0], [0.0, 0.0, 24.0]], "adsorbate": ["O 1.51 -1.20 3.08", "O 0.74 -0.27 3.08"], "nearest_atoms_of_the_slab": ["C 0.00 0.00 0.00", "C 2.45 -1.42 0.00", "C 1.23 -2.13 0.00", "C 1.23 0.71 0.00", "C 0.00 -1.42 0.00", "C 2.45 0.00 0.00", "C -1.23 0.71 0.01", "C 3.68 -2.13 0.01", "C 1.23 -3.54 0.01", "C 1.23 2.13 0.01"]}}, "orbital_levels_from_the_vacuum_eV": {"about": "An empty level within 1.2 eV of the vacuum is left out.", "r²SCAN+rVV10": {"free_adsorbate": {"highest_filled": -7.38, "lowest_empty": -3.94}}}, "runs_below": "They are those on the slab with its adsorbate, and any that ran out of memory. The references' had like inputs, and are left out with their warnings. The first steps were stopped after six on purpose, which the DFT code can call a failure.", "run_times": ["relaxations with a learned potential, and not DFT (152 atoms): 18 s on one shared H100.", "search for poses with the learned potential PET-MAD-S 1.6.0 and D3 (152 atoms): 1,997 s on 16 vCPUs (AMD EPYC).", "r²SCAN+rVV10 first steps from several poses in the DFT code, 3 runs (152 atoms): 297 to 1,380 s each on 16 vCPUs (AMD EPYC, Intel Xeon).", "r²SCAN+rVV10 relaxation, 6 runs (152 atoms): 99 to 6,032 s each on 16 vCPUs (AMD EPYC, Intel Xeon).", "r²SCAN+rVV10 forces at displaced structures, for vibrations, in the DFT code (152 atoms): 1,070 s on 16 vCPUs (AMD EPYC).", "r²SCAN+rVV10 single point (152 atoms): 1,536 s on 16 vCPUs (Intel Xeon).", "rev-vdW-DF2 and RPBE single points (152 atoms): 665 s on 16 vCPUs (AMD EPYC)."]}